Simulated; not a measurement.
{"formula": "Ba5Bi3O", "space_group": "I4/mcm", "property": "a calculation that gave no result", "of": {"calculation": "the vibrations' shifts with pressure"}, "method": {"name": "the vibrations' shifts with pressure, for the crystal as relaxed in r²SCAN+rVV10", "program": "dft"}, "notes": ["The remaining notes are on the crystal's structure and ground state.", "The ground state's band edges weren't searched for again with spin–orbit coupling, so its gap with that may be too wide. The ground state's two gaps alone don't show whether spin–orbit coupling has inverted the bands.", "Without spin–orbit coupling, the gap in r²SCAN+rVV10 of a compound of Pb, Bi or Po can be far wider than the real one, as it is in PbTe and Bi₂Te₃.", "With spin–orbit coupling a gap in r²SCAN+rVV10 is usually too narrow, unless the bands are inverted, so it needn't be nearer the real one than the gap without.", "r²SCAN+rVV10 can choose the wrong magnetic order, or give one to a crystal that really has none."], "structure": {"cell": {"a": 9.3, "c": 15.952}, "sites": [["Ba", "4c", 0, 0, 0], ["Ba", "16l", 0.1508, 0.6508, 0.1538], ["Bi", "4a", 0, 0, 0.25], ["Bi", "8h", 0.3625, 0.8625, 0], ["O", "4b", 0, 0.5, 0.25]], "relaxed_in": "r²SCAN+rVV10", "starting_structure": "a calculated one from the Alexandria database"}, "ground_state": {"method": "r²SCAN+rVV10", "program": "dft", "energy_above_hull_meV_per_atom": 4, "magnetic_order": "antiferromagnetic"}, "notes_on_the_results": {"notes": ["It was stopped before it finished."]}, "run_times": {"this_calculation": ["r²SCAN+rVV10 relaxation in a fixed cell, 6 runs (36 atoms, 32 k-points, spin-polarised): from 43 s (1 step) to 2.1 min (4 steps) on 16 vCPUs (AMD EPYC), summing to 8.3 min.", "r²SCAN+rVV10 finite-difference Γ-point phonons with their ground state (36 atoms, 32 k-points, spin-polarised): 3.8 h on 16 vCPUs (Intel Xeon).", "r²SCAN+rVV10 finite-difference Γ-point phonons with their ground state, unfinished (36 atoms, 32 k-points, spin-polarised): 7.0 h on 16 vCPUs (Intel Xeon).", "Together these used 174 vCPU-hours."]}}